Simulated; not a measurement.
{"formula": "NaSn2As2", "space_group": "R-3m", "property": "orbital make-up of the electronic states", "method": {"name": "r²SCAN+rVV10, with Löwdin's projections of the states", "program": "our DFT code", "known_error": "In our tests on 61 crystals, our DFT code and VASP agreed within 0.05 eV on a centre and 1 point on a share nine times in ten, but another choice of orbitals often changes a share by 10 to 60% of itself, and typically moves a centre by 0.1 eV, or by 0.3 for an early metal's d and 0.7 for a metal's p."}, "notes": ["Our DFT code projects the states on free atoms' orbitals, made orthogonal by Löwdin's method, and our own script averages over energy, so counts and shares are approximate.", "A shell's centre is the mean energy of the middle 80% of its filled states, over all its element's atoms, and its marks are the means around their 10% and 90% points. Its count includes its share of the bonds, so a formally empty shell has one too.", "Energies are from the Fermi level, and states are counted down to −17 eV. A shell may have gaps between its marks, so its centre is a mean and needn't be a level. Weight in a distant band can pull a mark far out, and the centre too.", "Densities of states are of both spins, and are converged to about 5%, except beside narrow peaks and in dips. Those at the Fermi level are averaged over about 0.1 eV, so beside a steep edge they take in its tail.", "The rest of the states lies in shells that aren't named, such as most elements' outer s, or in no orbital, as between the atoms. Most metals' empty p shells aren't projected on, so their neighbours' counts and shares take in part of that weight.", "These states are calculated without spin–orbit coupling, which would split Sn 5p."], "values": {"filled_shells": {"Sn 5s": {"electrons_per_atom": 1.5, "centre_eV": -6.73, "lower_mark_eV": -11.2, "upper_mark_eV": -1.9}, "Sn 5p": {"electrons_per_atom": 2.3, "centre_eV": null, "lower_mark_eV": null, "upper_mark_eV": -0.9}, "As 4s": {"electrons_per_atom": 1.7, "centre_eV": -10.44, "lower_mark_eV": -11.9, "upper_mark_eV": -5.5}, "As 4p": {"electrons_per_atom": 3.8, "centre_eV": -2.42, "lower_mark_eV": -6.0, "upper_mark_eV": -0.6}}, "states_at_the_fermi_level_per_eV_per_atom": 0.3, "mean_states_per_eV_per_atom_in_ranges_from_the_fermi_level": {"−1.5 to 0 eV": 0.45, "−0.3 to 0 eV": 0.39, "0 to 0.3 eV": 0.21, "0 to 1.5 eV": 0.12}, "shares_at_the_fermi_level_percent": {"As 4p": 54, "Sn 5p": 21, "Sn 5s": 19, "As 4s": 1, "the rest": 4}, "states_at_the_fermi_level_per_eV_per_atom_of_its_element": {"Sn 5s": 0.15, "Sn 5p": 0.16, "As 4s": 0.009, "As 4p": 0.41}}, "structure": {"cell": {"a": 4.011, "c": 27.405}, "sites": [["Na", "3a", 0, 0, 0], ["Sn", "6c", 0, 0, 0.211], ["As", "6c", 0, 0, 0.4063]], "relaxed_in": "r²SCAN+rVV10", "starting_structure": "a measured one from the Crystallography Open Database"}, "ground_state": {"method": "r²SCAN+rVV10", "program": "our DFT code", "energy_above_hull_meV_per_atom": 0, "magnetic_order": "none"}, "notes_on_the_results": {"notes": ["Part of Sn 5p lies far down, among the s bands, which pull its lower mark down to −10.2 eV, and can pull its centre too, which comes out at −3.48 eV, so neither is given as a value.", "Within 1.5 eV of the Fermi level the density of states, per eV and atom and averaged over about 0.1 eV, is highest (0.59) at the lower end of that range. Within 1.5 eV of the Fermi level it is lowest (0.078) at the upper end of that range."]}, "run_times": {"this_property": ["Our DFT code, r²SCAN+rVV10 single point with density of states (5 atoms, 10×10×10 k-mesh, 19×19×19 k-mesh for the density of states): 14 s on 16 vCPUs (AMD EPYC)."]}}